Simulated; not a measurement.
{"formula": "Sr5O(PO4)3", "space_group": "P6_3/m", "property": "magnetic ground state among collinear orders", "method": {"name": "r²SCAN", "program": "dft", "known_error": "On insulators without a U in our tests, it told rightly whether a magnet has a net moment or is an antiferromagnet in 124 of 135, missed measured ordered moments by 0.4 μB on average, and gave an order to 9 of 22 that really have none. Its competing phases and elements may have used any of our builds. Put on one zero, their energies agreed within 0.13 meV per atom in nine of ten, but about one magnetic run in fifty ended in another state."}, "notes": ["The moments are spins alone, and a site's is that within a sphere whose radius is about 0.4 of its atom's shortest bond.", "A label such as O1 counts that element's sites, in the structure's order.", "Where the moments lie on non-metals, the gap in r²SCAN can be far narrower than a hybrid functional's."], "caution": "Some of these results are doubtful; see the notes after them.", "values": {"magnetic_order": "antiferromagnetic", "kind_of_order_is_decided_in_this_method": true, "net_moment_μB_per_formula_unit": 0.0, "site_moments_μB": {"O1": [0.87, -0.87]}, "list_of_orders": [{"order": "the ground state's order (spins opposed in all of the O1–O1 pairs at 3.65 Å and none at 9.79 Å)", "energy_meV_per_magnetic_atom": -5.0}, {"order": "spins opposed in all of the O1–O1 pairs at 3.65 Å and 2/3 at 9.79 Å", "energy_meV_per_magnetic_atom": -5.0}, {"order": "spins opposed in half of the O1–O1 pairs at 3.65 Å and 2/3 at 9.79 Å", "energy_meV_per_magnetic_atom": -2.5}, {"order": "spins opposed in half of the O1–O1 pairs at 3.65 Å and none at 9.79 Å", "energy_meV_per_magnetic_atom": -2.5}, {"order": "parallel spins", "energy_meV_per_magnetic_atom": 0}]}, "structure": {"cell": {"a": 9.789, "c": 7.291}, "sites": [["Sr", "4f", "1/3", "2/3", 0.0002], ["Sr", "6h", 0.0143, 0.2606, 0.25], ["P", "6h", 0.401, 0.3669, 0.25], ["O", "2a", 0, 0, 0.25], ["O", "6h", 0.1463, 0.6658, 0.25], ["O", "6h", 0.5388, 0.1221, 0.25], ["O", "12i", 0.0862, 0.3468, 0.5784]], "relaxed_in": "r²SCAN", "starting_structure": "a calculated one from the Alexandria database"}, "ground_state": {"method": "r²SCAN", "program": "dft", "energy_above_hull_meV_per_atom": 23}, "notes_on_the_results": {"notes": ["By their coarse meshes of k-points, the list's energies can be several meV off.", "Spins are opposed in all of the O1–O1 pairs at 3.65 Å. The spins form alternating (001) layers, 3.6 Å apart.", "This is the lowest state found from seven collinear starts. The list's distances and energies, per magnetic atom, are from rougher runs with fewer k-points, on the structure relaxed from parallel spins. With the full k-points, and relaxed only where that promised a gain, this state lies 5.0 meV per magnetic atom below parallel spins. Relaxing this order promised next to no gain, so its structure is the one to which the parallel start relaxed. The list leaves out further states, from 0.0 up. The atoms that count as magnetic here are 8% of the O."]}}